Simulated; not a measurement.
{"formula": "KBa4F10", "space_group": "I4/m", "property": "magnetic ordering temperature, exchange couplings and magnons", "method": {"name": "r²SCAN linear response, with a classical Monte Carlo", "program": "The DFT code and UppASD 6.0.2"}, "notes": ["These values belong to the calculated collinear order, which may well not be the real one, and another order would have others.", "The spins are turned slightly, with all the electrons free to relax, and the energy is mapped on E = −Σ J e·e over pairs of unit vectors, so a positive J favours parallel spins.", "The Curie–Weiss temperature is much rougher than an ordering temperature, and can have the wrong sign where couplings compete.", "A coupling's neighbours are the number of such pairs that an atom of its first site has, on average.", "An element's sites are numbered as they come in the structure.", "The remaining notes are on the crystal's structure and ground state.", "r²SCAN can give a metal moments that are too large, or that the real one lacks, and can choose the wrong order."], "caution": "Some of these results are doubtful; see the notes after them.", "structure": {"cell": {"a": 9.798, "c": 6.194}, "sites": [["K", "2a", 0, 0, 0], ["Ba", "8h", 0.2003, 0.3991, 0], ["F", "4d", 0, 0.5, 0.25], ["F", "16i", 0.1014, 0.2059, 0.2565]], "relaxed_in": "r²SCAN", "starting_structure": "a calculated one from the Alexandria database"}, "values": {"curie_temperature_K": 42, "mean_field_temperature_K": 58, "curie_weiss_temperature_K": 58, "model_keeps_the_order": true, "magnon_bandwidth_meV": 537, "spin_wave_stiffness_meV_Å2": 500, "exchange_stiffness_pJ_per_m": 0.67, "mean_spins_with_what_they_induce_μB": {"F2": 0.12}, "chief_couplings": [{"pair": "F2–F2", "distance_Å": 3.02, "neighbours": 1, "J_meV": 2.86}, {"pair": "F2–F2", "distance_Å": 3.04, "neighbours": 1, "J_meV": 2.47}, {"pair": "F2–F2", "distance_Å": 3.18, "neighbours": 3, "J_meV": 1.95}, {"pair": "F2–F2", "distance_Å": 4.31, "neighbours": 2, "J_meV": -0.24}, {"pair": "F2–F2", "distance_Å": 4.38, "neighbours": 2, "J_meV": -0.4}, {"pair": "F2–F2", "distance_Å": 5.31, "neighbours": 2, "J_meV": 2.92}, {"pair": "F2–F2", "distance_Å": 5.31, "neighbours": 2, "J_meV": -0.08}, {"pair": "F2–F2", "distance_Å": 8.69, "neighbours": 2, "J_meV": -0.32}]}, "ground_state": {"method": "r²SCAN", "program": "dft", "energy_above_hull_meV_per_atom": 57, "magnetic_order": "ferromagnetic"}, "notes_on_the_results": {"notes": ["No d or f shell in it has a moment of over 0.25 μB, so the model takes the atoms with the largest moments for its spins. Such moments needn't act as rigid spins, so its temperatures may be far off.", "An oxide or a halide without a gap is often a false metal, whose couplings can be far from the real crystal's.", "In this calculation it is a metal.", "All of one atom's couplings add up to: F2 +15.0 meV. The model fades them out between 12 and 24 Å, and each sum is of the faded ones, though the chief couplings are given whole.", "In the model this order is stable against every small turn, so no spiral, canting or other order lies lower.", "Moments this small change their size as they turn, which the model leaves out, so the temperatures may be wrong by a factor of two or more.", "The magnons are from linear spin-wave theory without anisotropy. The higher magnons would be broadened by the electrons' spin flips. The model holds these small moments at a fixed size, so its magnons may be far off.", "The response is on a k-mesh of 375 points, with a smearing of 0.1 eV.", "A metal's distant couplings converge slowly. In our test on 142 metals of up to 16 atoms, by the force theorem, a k-mesh 1.5 times as fine, with the couplings faded out by 36 Å, changed the mean-field temperature by a median 1%. It changed those stiffnesses and magnon speeds that we would give as values by a median 3%, and one in ten by over 14%, and it reversed the order's stability against small turns in 9 of the metals.", "The remaining notes are on the crystal's structure and ground state.", "The ground state's Fermi level lies less than 0.1 eV below a gap of about 7.5 eV, with 1 hole between them for every 15 atoms. The crystal's carriers and moments are those of holes in its anions' p bands. A functional without exact exchange spreads such holes too far, and so can a hybrid on the same symmetric structure. A real crystal would probably trap them, on single anions or in bonds between two, and not be a magnetic metal."]}, "run_times": {"this_property": ["r²SCAN single point (15 atoms, 48 k-points, spin-polarised, light settings): 13 s on 4 vCPUs (Intel Xeon).", "r²SCAN single point with exchange couplings (15 atoms, 375 k-points, spin-polarised): 6.2 min on 16 vCPUs (Intel Xeon).", "UppASD, classical Heisenberg Monte Carlo temperature scan with the model's ground state and spin waves (8 spins and 6,196 couplings per cell, supercells of some thousands of spins): 5.5 min on 2 vCPUs (AMD EPYC).", "Together these used 1.9 vCPU-hours."]}}